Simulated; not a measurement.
{"series": "Exchange of MeCp in M(MeCp)(C2H4)2 with NH3, in the gas", "what_changes": "the central atom, M", "about": "These values are gathered from the members' own records, and the series may have further members that aren't given here. A pair of members is compared in the methods that have both. The methods disagree on it if two put it in opposite orders, each by more than any stated margin, and it's otherwise too close to tell if one is within that margin. Signs are counted likewise. A percentage is null where the mean size is within the margin. Agreement between methods doesn't show that they're right.", "quantities": [{"quantity": "the reaction's enthalpy at 298 K, in kJ/mol", "methods_and_checks": ["Single points, in Gaussian bases, on PBE0-D3(BJ) structures, with shared vibrational and spin–orbit terms. CCSD(T) is in a triple-zeta basis, with MP2's correction to quadruple zeta. A member may never have been made. The check that follows covers only the members that are marked as within it. On 30 measured exchange enthalpies (nearly all the mean, per ligand, of replacing all of a centre's halides, methyls or hydrides with HF or water), ωB97M-V is off by a mean of 5 kJ/mol (11%), and passes the marks that were set beforehand."], "members": [{"member": "Co(MeCp)(C2H4)2", "note": "ωB97M-V's reaction energy is 81 kJ/mol below CCSD(T)'s 210 (both electronic), so the main value is unsure. CCSD(T) is unsure for Co(MeCp)(C2H4)2, whose T1 diagnostic is 0.041. CCSD(T) is unsure for Co(NH2)(C2H4)2, whose T1 diagnostic is 0.044. Its own record has more doubts.", "ωB97M-V": 118.7, "PBE0-D3(BJ)": 114.2, "r²SCAN-D4": 150.4, "ωB97M(2)": 312.9, "CCSD(T)": 200.1}, {"member": "Rh(MeCp)(C2H4)2", "ωB97M-V": 210.6, "PBE0-D3(BJ)": 204.5, "r²SCAN-D4": 196.7, "ωB97M(2)": 236.9, "CCSD(T)": 219.3}, {"member": "Ir(MeCp)(C2H4)2", "ωB97M-V": 229.2, "PBE0-D3(BJ)": 219.2, "r²SCAN-D4": 203.3, "ωB97M(2)": 249.2, "CCSD(T)": 225.1}], "agreement": {"margin": 4.0, "all methods": {"on_each_member's_sign": {"agree": 3, "disagree": 0}, "on_each_pair's_order": {"agree": 1, "disagree": 2}}, "PBE0-D3(BJ) against ωB97M-V": {"on_each_member's_sign": {"agree": 3, "disagree": 0}, "on_each_pair's_order": {"agree": 3, "disagree": 0}, "mean_difference": -6.87, "mean_absolute_difference_as_percent_of_the_mean_size": 3.7, "mean_absolute_difference_in_changes_between_members_as_percent_of_their_mean_size": 5.0}, "r²SCAN-D4 against ωB97M-V": {"on_each_member's_sign": {"agree": 3, "disagree": 0}, "on_each_pair's_order": {"agree": 3, "disagree": 0}, "mean_difference": -2.7, "mean_absolute_difference_as_percent_of_the_mean_size": 12.8, "mean_absolute_difference_in_changes_between_members_as_percent_of_their_mean_size": 52.1}, "ωB97M(2) against ωB97M-V": {"on_each_member's_sign": {"agree": 3, "disagree": 0}, "on_each_pair's_order": {"agree": 1, "disagree": 2}, "mean_difference": 80.2, "mean_absolute_difference_as_percent_of_the_mean_size": 43.1, "mean_absolute_difference_in_changes_between_members_as_percent_of_their_mean_size": 157.6}, "CCSD(T) against ωB97M-V": {"on_each_member's_sign": {"agree": 3, "disagree": 0}, "on_each_pair's_order": {"agree": 3, "disagree": 0}, "mean_difference": 28.7, "mean_absolute_difference_as_percent_of_the_mean_size": 16.9, "mean_absolute_difference_in_changes_between_members_as_percent_of_their_mean_size": 77.4}}}, {"quantity": "the saddle point's enthalpy over the separate reactants at 298 K, in kJ/mol", "methods_and_checks": ["Single points, in Gaussian bases, on PBE0-D3(BJ) structures, with shared vibrational and spin–orbit terms. CCSD(T) is in a triple-zeta basis, with MP2's correction to quadruple zeta. A member may never have been made. The check that follows covers only the members that are marked as within it. A check on 9 measured activation energies (of β-hydride elimination from alkyls of B, Al and Ga, and of the decay of SiH4, Si2H6 and GeH4) missed its marks, as only 5 gave a saddle in PBE0. With ωB97M-V added for such saddles, 9 of the same cases give one, and ωB97M-V is off by a mean of 10 kJ/mol (6.3%), and most on Si2H6, whose saddle lies under its products. Its changes between like molecules are 83% off, and too few are clear for a verdict. Any complex of the two reactants isn't calculated here. Where a Lewis acid meets a base such as NH3 or H2O, the barrier from their complex can be higher by 100 kJ/mol or more."], "members": [{"member": "Co(MeCp)(C2H4)2", "note": "The saddle is a singlet, and leads to products of that spin or to their complex. Reaching the triplet product needs a change of spin, and a saddle in that spin may lie lower. ωB97M-V's reaction energy is 81 kJ/mol below CCSD(T)'s 210 (both electronic), so the main value is unsure. In ωB97M-V, the saddle is a mixture of spins (⟨S²⟩ is 1.00, against 0.00 for a pure singlet), and its energy isn't corrected for that. Its own record has more doubts.", "ωB97M-V": 186.3, "PBE0-D3(BJ)": 164.9, "r²SCAN-D4": 202.5, "ωB97M(2)": 370.2}, {"member": "Rh(MeCp)(C2H4)2", "note": "In enthalpy the saddle lies below the separate products, so parting those takes more than this barrier.", "ωB97M-V": 165.9, "PBE0-D3(BJ)": 154.3, "r²SCAN-D4": 137.7, "ωB97M(2)": 175.5, "CCSD(T)": 167.1}, {"member": "Ir(MeCp)(C2H4)2", "note": "In enthalpy the saddle lies below the separate products, so parting those takes more than this barrier.", "ωB97M-V": 166.9, "PBE0-D3(BJ)": 147.8, "r²SCAN-D4": 125.6, "ωB97M(2)": 166.5, "CCSD(T)": 157.4}], "agreement": {"margin": 4.0, "all methods": {"on_each_member's_sign": {"agree": 3, "disagree": 0}, "on_each_pair's_order": {"agree": 2, "disagree": 0, "too_close_to_tell": 1}}, "PBE0-D3(BJ) against ωB97M-V": {"on_each_member's_sign": {"agree": 3, "disagree": 0}, "on_each_pair's_order": {"agree": 2, "disagree": 0, "too_close_to_tell": 1}, "mean_difference": -17.4, "mean_absolute_difference_as_percent_of_the_mean_size": 10.0, "mean_absolute_difference_in_changes_between_members_as_percent_of_their_mean_size": 48.0}, "r²SCAN-D4 against ωB97M-V": {"on_each_member's_sign": {"agree": 3, "disagree": 0}, "on_each_pair's_order": {"agree": 2, "disagree": 0, "too_close_to_tell": 1}, "mean_difference": -17.8, "mean_absolute_difference_as_percent_of_the_mean_size": 16.5, "mean_absolute_difference_in_changes_between_members_as_percent_of_their_mean_size": 281.9}, "ωB97M(2) against ωB97M-V": {"on_each_member's_sign": {"agree": 3, "disagree": 0}, "on_each_pair's_order": {"agree": 2, "disagree": 0, "too_close_to_tell": 1}, "mean_difference": 64.4, "mean_absolute_difference_as_percent_of_the_mean_size": 37.4, "mean_absolute_difference_in_changes_between_members_as_percent_of_their_mean_size": 903.4}, "CCSD(T) against ωB97M-V": {"on_each_member's_sign": {"agree": 2, "disagree": 0}, "on_each_pair's_order": {"agree": 0, "disagree": 0, "too_close_to_tell": 1}, "mean_difference": -4.15, "mean_absolute_difference_as_percent_of_the_mean_size": 3.2, "mean_absolute_difference_in_changes_between_members_as_percent_of_their_mean_size": null}}}]}